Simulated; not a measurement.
{"formula": "Cs2Mo15S19", "space_group": "R-3c", "property": "electric field gradients and quadrupole couplings", "method": {"name": "r²SCAN", "program": "dft", "known_error": "In our tests on 74 crystals, none a known magnet or with a U, 83 quadrupole couplings lay typically 10% from the measured ones, but small ones can be far off, and in four salts with nearly degenerate d orbitals Fe's Mössbauer splittings were mostly 1.6 to 3 times too large."}, "notes": ["The gradients are for atoms at rest. Vzz is the tensor's principal value of largest size. A coupling is the size of eQVzz/h, for the isotope's tabulated quadrupole moment Q (Stone, IAEA, INDC(NDS)-0833, 2021). A site's number counts its element's sites in the structure's order."], "caution": "Some of these results are doubtful; see the notes after them.", "structure": {"cell": {"a": 9.579, "c": 56.645}, "sites": [["Cs", "12c", 0, 0, 0.1139], ["Mo", "18e", 0.162, 0, 0.25], ["Mo", "36f", 0.0049, 0.1619, 0.7099], ["Mo", "36f", 0.0158, 0.1679, 0.9799], ["S", "12c", 0, 0, 0.0529], ["S", "12c", 0, 0, 0.177], ["S", "18e", 0.7027, 0, 0.25], ["S", "36f", 0.0118, 0.2996, 0.2861], ["S", "36f", 0.0236, 0.3842, 0.6833]], "relaxed_in": "r²SCAN", "starting_structure": "a measured one from the Crystallography Open Database"}, "values": {"sites": {"Cs": {"Vzz_1e21_V_per_m2": -1.8, "asymmetry": 0.02, "isotope": "133Cs", "quadrupole_coupling_size_MHz": 0.149, "highest_NQR_line_MHz": 0.032}, "Mo1": {"Vzz_1e21_V_per_m2": -7.43, "asymmetry": 0.51, "isotope": "95Mo", "quadrupole_coupling_size_MHz": 3.95, "highest_NQR_line_MHz": 1.13}, "Mo2": {"Vzz_1e21_V_per_m2": -2.18, "asymmetry": 0.78, "isotope": "95Mo", "quadrupole_coupling_size_MHz": 1.16, "highest_NQR_line_MHz": 0.318}, "Mo3": {"Vzz_1e21_V_per_m2": 4.45, "asymmetry": 0.2, "isotope": "95Mo", "quadrupole_coupling_size_MHz": 2.37, "highest_NQR_line_MHz": 0.704}, "S1": {"Vzz_1e21_V_per_m2": -2.1, "asymmetry": 0.01, "Vzz_axis": "along c", "isotope": "33S", "quadrupole_coupling_size_MHz": 3.53, "highest_NQR_line_MHz": 1.77}, "S2": {"Vzz_1e21_V_per_m2": -1.12, "asymmetry": 0.01, "Vzz_axis": "along c", "isotope": "33S", "quadrupole_coupling_size_MHz": 1.88, "highest_NQR_line_MHz": 0.942}, "S3": {"Vzz_1e21_V_per_m2": 1.73, "asymmetry": 0.33, "Vzz_axis": "at 88° to its shortest bond (to Mo)", "isotope": "33S", "quadrupole_coupling_size_MHz": 2.91, "highest_NQR_line_MHz": 1.48}, "S4": {"Vzz_1e21_V_per_m2": 4.44, "asymmetry": 0.85, "Vzz_axis": "at 40° to its shortest bond (to Mo)", "isotope": "33S", "quadrupole_coupling_size_MHz": 7.46, "highest_NQR_line_MHz": 4.15}, "S5": {"Vzz_1e21_V_per_m2": -3.52, "asymmetry": 0.67, "isotope": "33S", "quadrupole_coupling_size_MHz": 5.91, "highest_NQR_line_MHz": 3.17}}}, "ground_state": {"method": "r²SCAN", "program": "dft", "energy_above_hull_meV_per_atom": 19, "magnetic_order": "antiferromagnetic", "kind_of_order_is_decided_in_this_method": false}, "notes_on_the_results": {"notes": ["By Löwdin's projections, S1's p orbital along the axis of Vzz holds 1.50 electrons, and the two across it 1.47 each on average; S4's p orbital along the axis of Vzz holds 1.41 electrons, and the two across it 1.53 each on average; S5's p orbital along the axis of Vzz holds 1.55 electrons, and the two across it 1.47 each on average. These counts move charge from anions to cations, so they compare only between sites with like neighbours, and to about 0.03 electron. In our tests an imbalance of under 0.2 electron followed the gradient poorly.", "At Cs, Mo1, Mo2 and Mo3, a coarser mesh of k-points may change the gradient by up to a quarter, or by 0.04 × 10²¹ V/m² where it is small.", "The gradients are those of the magnetic state, whose order, uneven filling of the orbitals or slight distortion can give a site a gradient or an asymmetry that the structure's symmetry forbids. Where it makes a site's atoms differ, the largest is given. Vzz runs from −3.52 to −3.40 at S5. An NQR line leaves out the hyperfine field of that order, which would split it.", "Where the asymmetry is near 1, Vzz's sign and axis say little.", "The remaining notes are on the crystal's structure and ground state.", "The magnetic order is undecided, since the lowest states are too close to rank with confidence. DFT often gives a metal weak moments that the real one lacks, so this one's may not be real."]}, "run_times": {"this_property": ["r²SCAN single point with electric field gradients, 2 runs (144 atoms, spin-polarised): 30 min (25 k-points) and 64 min (48 k-points) on 32 vCPUs (Intel Xeon).", "r²SCAN single point (144 atoms, 64 k-points, spin-polarised): 1.7 h on 32 vCPUs (Intel Xeon).", "Together these used 104 vCPU-hours."]}}